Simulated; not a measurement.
{"formula": "Li4SrCu3F12", "space_group": "Im-3", "property": "band gap", "method": {"name": "HSE06, without phonons or spin–orbit coupling", "program": "dft", "known_error": "In our tests on 44 magnetic insulators of 3d metals, HSE06 missed the measured gap, mostly an edge of absorption, by 0.7 eV on average, and was usually too wide."}, "notes": ["The least direct gap is taken within one spin.", "HSE06's band edges were sought on its k-mesh, at points where the ground state's bands lie at or near their edges, and where its own levels pointed to a narrower gap. So a place that symmetry doesn't fix is usually taken from those bands, and is only rough.", "Excitations within a partly filled d shell can absorb light far below this gap.", "Coordinates of k are in the reciprocal axes of the conventional cell.", "The remaining notes are on the crystal's structure and ground state.", "r²SCAN can choose the wrong magnetic order, or give one to a crystal that really has none."], "caution": "The crystal's structure or ground state is in some doubt; see the notes after the results.", "structure": {"cell": {"a": 7.409}, "sites": [["Li", "8c", 0.25, 0.25, 0.25], ["Sr", "2a", 0, 0, 0], ["Cu", "6b", 0, 0.5, 0.5], ["F", "24g", 0, 0.1732, 0.3106]], "relaxed_in": "r²SCAN", "starting_structure": "a calculated one from the Alexandria database"}, "values": {"band_gap_eV": 5.55, "gap_type": "between opposite spins", "valence_top_at": "near k = (0.5, 0, 0)", "conduction_bottom_at": "H", "least_direct_gap_eV": 5.75, "least_direct_gap_at": "near k = (0.25, 0, 0.08)", "sizes_of_the_largest_moments_within_atomic_spheres_μB": {"Cu": 0.81}}, "ground_state": {"method": "r²SCAN", "program": "dft", "energy_above_hull_meV_per_atom": 0, "band_gap_eV": 2.38, "magnetic_order": "ferromagnetic", "kind_of_order_is_decided_in_this_method": false}, "notes_on_the_results": {"notes": ["The valence top is in the majority spin, and the conduction bottom in the other.", "The remaining notes are on the crystal's structure and ground state.", "The magnetic order is undecided, since the lowest states are too close to rank with confidence."]}, "run_times": {"this_property": ["HSE06 single point with band energies (20 atoms, 32 k-points, bands at 1 k-point, spin-polarised): 36 s on 16 vCPUs (Intel Xeon)."]}}